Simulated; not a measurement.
{"material": "amorphous In₀.₈Ti₀.₂O₁.₆ on GaN", "family": "amorphous insulators on GaN and silicon carbide", "design": {"channel": "GaN", "host": "In", "guest": "Ti", "share": 0.2, "nitrogen": 0}, "what": "one periodic stack of amorphous In₀.₈Ti₀.₂O₁.₆ and GaN(0001), with two interfaces", "formula": "Ga120In36Ti9H18N120O81", "method": "Quenched from the melt with the learned potential PET-MAD, and partly relaxed in r²SCAN with the channel's inner planes held. The barriers use this stack's line-up, HSE06 edges for the channel, and dielectric-dependent PBE0 edges for the vibrating glass. The channel is two mirrored halves, whose backs are capped with hydrogen and face each other across a gap.", "check_against_measurements": {"summary": "Barriers for holes were compared with 18 photoemission values from three groups, mostly of simple oxides on GaN. A change of insulator within one group's values was 0.63 eV off, against 1.03 eV for predicting no change, but among the metal oxides alone it was hardly better than predicting no change. Barriers for electrons failed the same check (1.6 eV off, no better than no change), and oxynitrides, the interface's own dipole and the other properties are unchecked.", "properties": {"barrier for holes": {"bar": "missed, with an error in a change of 0.63 eV, where 0.5 was allowed and predicting no change gives 1.03", "least_change_taken_as_resolved": "0.65 eV"}}, "failed": {"barrier for electrons": "an error in a change of 1.63 eV, against a bar of 0.50 and 1.60 for predicting no change"}}, "known_limit": "Against 12 measured cases on GaN and SiC, ten of this method's conduction edges were within about 0.8 eV, as often high as low. MgO's was about 3 eV too low, and that of an oxide of Al and Ti 1.5 eV too high. So a change in the barrier for electrons between insulators was no better than predicting none.", "caveats": ["By our own rule, a cell is partly crystallised if its cations' strongest Bragg peak is over half a perfect crystal's. Glassy ones have 0.15 to 0.4 of it, and some lie between.", "The hybrid's gaps of these glasses can miss those of real films by about 2 eV either way. Silica's is 9.9 eV against a measured 8.9 (Afanas'ev and Stesmans, 2000), and MgO's barriers on GaN are 2.3 eV for holes and 0.1 for electrons, against a measured 1.2 and 2.8 (Supardan and colleagues, 2019)."], "quench_ps": 13.8, "partly_crystallised": false, "strongest_bragg_peak_of_the_cations": 0.223, "barriers_ev": {"electrons": -1.053, "holes": 1.068}, "r2scan_gap_at_one_k_point_ev": 1.637, "largest_force_left_ev_angstrom": 0.079, "structure_from_learned_potential": {"lattice_angstrom": [[9.567, 5.524, 0.0], [-9.567, 5.524, 0.0], [0.0, 0.0, 47.466]], "sites_fractional": [["Ga", 0.9993, 0.4991, 0.5903], ["Ga", 0.1669, 0.8337, 0.5917], ["Ga", 0.9992, 0.9991, 0.5929], ["Ga", 0.1655, 0.3306, 0.5915], ["Ga", 0.3338, 0.666, 0.5922], ["Ga", 0.3327, 0.1648, 0.5926], ["Ga", 0.5001, 0.4986, 0.591], ["Ga", 0.6665, 0.8299, 0.5898], ["Ga", 0.4981, 0.9987, 0.5916], ["Ga", 0.6674, 0.3333, 0.5901], ["Ga", 0.8348, 0.6663, 0.5909], ["Ga", 0.8338, 0.1666, 0.59], ["N", 0.1672, 0.6669, 0.5781], ["N", 0.3329, 0.999, 0.5779], ["N", 0.1674, 0.1653, 0.5781], ["N", 0.3336, 0.4992, 0.578], ["N", 0.499, 0.8323, 0.5777], ["N", 0.4988, 0.3317, 0.5778], ["N", 0.6668, 0.6636, 0.5773], ["N", 0.8325, 0.9989, 0.5773], ["N", 0.665, 0.1651, 0.5776], ["N", 0.8338, 0.4998, 0.5768], ["N", 0.001, 0.8326, 0.5778], ["N", 0.0002, 0.3328, 0.5772], ["Ga", 0.1671, 0.6672, 0.5369], ["Ga", 0.3332, 0.0, 0.5369], ["Ga", 0.1668, 0.1662, 0.5372], ["Ga", 0.3333, 0.5, 0.5369], ["Ga", 0.4995, 0.8332, 0.5368], ["Ga", 0.4993, 0.3328, 0.5368], ["Ga", 0.6667, 0.666, 0.5364], ["Ga", 0.8338, 0.9998, 0.5366], ["Ga", 0.6662, 0.1661, 0.5365], ["Ga", 0.8335, 0.5003, 0.5362], ["Ga", 0.0004, 0.8336, 0.5369], ["Ga", 0.0004, 0.3334, 0.5364], ["N", 0.0, 0.5, 0.5229], ["N", 0.1667, 0.8333, 0.5229], ["N", 0.0, 0.0, 0.5229], ["N", 0.1667, 0.3333, 0.5229], ["N", 0.3333, 0.6667, 0.5229], ["N", 0.3333, 0.1667, 0.5229], ["N", 0.5, 0.5, 0.5229], ["N", 0.6667, 0.8333, 0.5229], ["N", 0.5, 0.0, 0.5229], ["N", 0.6667, 0.3333, 0.5229], ["N", 0.8333, 0.6667, 0.5229], ["N", 0.8333, 0.1667, 0.5229], ["Ga", 0.0, 0.5, 0.4817], ["Ga", 0.1667, 0.8333, 0.4817], ["Ga", 0.0, 0.0, 0.4817], ["Ga", 0.1667, 0.3333, 0.4817], ["Ga", 0.3333, 0.6667, 0.4817], ["Ga", 0.3333, 0.1667, 0.4817], ["Ga", 0.5, 0.5, 0.4817], ["Ga", 0.6667, 0.8333, 0.4817], ["Ga", 0.5, 0.0, 0.4817], ["Ga", 0.6667, 0.3333, 0.4817], ["Ga", 0.8333, 0.6667, 0.4817], ["Ga", 0.8333, 0.1667, 0.4817], ["N", 0.1667, 0.6667, 0.4682], ["N", 0.3333, 1.0, 0.4682], ["N", 0.1667, 0.1667, 0.4682], ["N", 0.3333, 0.5, 0.4682], ["N", 0.5, 0.8333, 0.4682], ["N", 0.5, 0.3333, 0.4682], ["N", 0.6667, 0.6667, 0.4682], ["N", 0.8333, 1.0, 0.4682], ["N", 0.6667, 0.1667, 0.4682], ["N", 0.8333, 0.5, 0.4682], ["N", 0.0, 0.8333, 0.4682], ["N", 1.0, 0.3333, 0.4682], ["Ga", 0.1667, 0.6667, 0.427], ["Ga", 0.3333, 1.0, 0.427], ["Ga", 0.1667, 0.1667, 0.427], ["Ga", 0.3333, 0.5, 0.427], ["Ga", 0.5, 0.8333, 0.427], ["Ga", 0.5, 0.3333, 0.427], ["Ga", 0.6667, 0.6667, 0.427], ["Ga", 0.8333, 1.0, 0.427], ["Ga", 0.6667, 0.1667, 0.427], ["Ga", 0.8333, 0.5, 0.427], ["Ga", 0.0, 0.8333, 0.427], ["Ga", 1.0, 0.3333, 0.427], ["N", 0.0, 0.5, 0.4135], ["N", 0.1667, 0.8333, 0.4135], ["N", 0.0, 0.0, 0.4135], ["N", 0.1667, 0.3333, 0.4135], ["N", 0.3333, 0.6667, 0.4135], ["N", 0.3333, 0.1667, 0.4135], ["N", 0.5, 0.5, 0.4135], ["N", 0.6667, 0.8333, 0.4135], ["N", 0.5, 0.0, 0.4135], ["N", 0.6667, 0.3333, 0.4135], ["N", 0.8333, 0.6667, 0.4135], ["N", 0.8333, 0.1667, 0.4135], ["Ga", 0.0, 0.5, 0.3722], ["Ga", 0.1667, 0.8333, 0.3722], ["Ga", 0.0, 0.0, 0.3722], ["Ga", 0.1667, 0.3333, 0.3722], ["Ga", 0.3333, 0.6667, 0.3722], ["Ga", 0.3333, 0.1667, 0.3722], ["Ga", 0.5, 0.5, 0.3722], ["Ga", 0.6667, 0.8333, 0.3722], ["Ga", 0.5, 0.0, 0.3722], ["Ga", 0.6667, 0.3333, 0.3722], ["Ga", 0.8333, 0.6667, 0.3722], ["Ga", 0.8333, 0.1667, 0.3722], ["N", 0.1667, 0.6667, 0.3588], ["N", 0.3333, 1.0, 0.3588], ["N", 0.1667, 0.1667, 0.3588], ["N", 0.3333, 0.5, 0.3588], ["N", 0.5, 0.8333, 0.3588], ["N", 0.5, 0.3333, 0.3588], ["N", 0.6667, 0.6667, 0.3588], ["N", 0.8333, 1.0, 0.3588], ["N", 0.6667, 0.1667, 0.3588], ["N", 0.8333, 0.5, 0.3588], ["N", 0.0, 0.8333, 0.3588], ["N", 1.0, 0.3333, 0.3588], ["H", 0.3333, 1.0, 0.3373], ["H", 0.1667, 0.1667, 0.3373], ["H", 0.3333, 0.5, 0.3373], ["H", 0.5, 0.8333, 0.3373], ["H", 0.6667, 0.6667, 0.3373], ["H", 0.6667, 0.1667, 0.3373], ["H", 0.8333, 0.5, 0.3373], ["H", 0.0, 0.8333, 0.3373], ["H", 1.0, 0.3333, 0.3373], ["Ga", 0.9961, 0.497, 0.0003], ["Ga", 0.1707, 0.8359, 0.9987], ["Ga", 0.0006, 0.9961, 0.0003], ["Ga", 0.1696, 0.3372, 0.9998], ["Ga", 0.3356, 0.667, 0.9985], ["Ga", 0.3353, 0.167, 0.0006], ["Ga", 0.499, 0.4986, 0.0005], ["Ga", 0.6662, 0.8346, 0.0006], ["Ga", 0.4983, 0.0027, 0.0011], ["Ga", 0.6667, 0.3343, 0.0001], ["Ga", 0.8341, 0.6644, 0.0001], ["Ga", 0.8305, 0.1644, 0.0002], ["N", 0.1672, 0.6667, 0.0122], ["N", 0.3312, 0.9997, 0.0143], ["N", 0.1672, 0.1671, 0.0129], ["N", 0.3346, 0.5019, 0.0137], ["N", 0.4986, 0.8342, 0.0135], ["N", 0.5, 0.3339, 0.0142], ["N", 0.6667, 0.6665, 0.0132], ["N", 0.8349, 0.999, 0.0139], ["N", 0.6671, 0.1682, 0.0139], ["N", 0.8325, 0.4994, 0.0145], ["N", 0.0025, 0.8311, 0.0131], ["N", 0.9991, 0.3315, 0.0133], ["Ga", 0.1671, 0.667, 0.0538], ["Ga", 0.3327, 0.9997, 0.0549], ["Ga", 0.1669, 0.1669, 0.0543], ["Ga", 0.3336, 0.5005, 0.0545], ["Ga", 0.4995, 0.833, 0.0545], ["Ga", 0.5002, 0.3335, 0.0548], ["Ga", 0.6669, 0.6666, 0.0544], ["Ga", 0.8337, 0.9999, 0.0547], ["Ga", 0.667, 0.1672, 0.0547], ["Ga", 0.8332, 0.4999, 0.0549], ["Ga", 0.0007, 0.8329, 0.0543], ["Ga", 0.9999, 0.3331, 0.0544], ["N", 0.0, 0.5, 0.0682], ["N", 0.1667, 0.8333, 0.0682], ["N", 0.0, 0.0, 0.0682], ["N", 0.1667, 0.3333, 0.0682], ["N", 0.3333, 0.6667, 0.0682], ["N", 0.3333, 0.1667, 0.0682], ["N", 0.5, 0.5, 0.0682], ["N", 0.6667, 0.8333, 0.0682], ["N", 0.5, 0.0, 0.0682], ["N", 0.6667, 0.3333, 0.0682], ["N", 0.8333, 0.6667, 0.0682], ["N", 0.8333, 0.1667, 0.0682], ["Ga", 0.0, 0.5, 0.1094], ["Ga", 0.1667, 0.8333, 0.1094], ["Ga", 0.0, 0.0, 0.1094], ["Ga", 0.1667, 0.3333, 0.1094], ["Ga", 0.3333, 0.6667, 0.1094], ["Ga", 0.3333, 0.1667, 0.1094], ["Ga", 0.5, 0.5, 0.1094], ["Ga", 0.6667, 0.8333, 0.1094], ["Ga", 0.5, 0.0, 0.1094], ["Ga", 0.6667, 0.3333, 0.1094], ["Ga", 0.8333, 0.6667, 0.1094], ["Ga", 0.8333, 0.1667, 0.1094], ["N", 0.1667, 0.6667, 0.1229], ["N", 0.3333, 1.0, 0.1229], ["N", 0.1667, 0.1667, 0.1229], ["N", 0.3333, 0.5, 0.1229], ["N", 0.5, 0.8333, 0.1229], ["N", 0.5, 0.3333, 0.1229], ["N", 0.6667, 0.6667, 0.1229], ["N", 0.8333, 1.0, 0.1229], ["N", 0.6667, 0.1667, 0.1229], ["N", 0.8333, 0.5, 0.1229], ["N", 0.0, 0.8333, 0.1229], ["N", 1.0, 0.3333, 0.1229], ["Ga", 0.1667, 0.6667, 0.1642], ["Ga", 0.3333, 1.0, 0.1642], ["Ga", 0.1667, 0.1667, 0.1642], ["Ga", 0.3333, 0.5, 0.1642], ["Ga", 0.5, 0.8333, 0.1642], ["Ga", 0.5, 0.3333, 0.1642], ["Ga", 0.6667, 0.6667, 0.1642], ["Ga", 0.8333, 1.0, 0.1642], ["Ga", 0.6667, 0.1667, 0.1642], ["Ga", 0.8333, 0.5, 0.1642], ["Ga", 0.0, 0.8333, 0.1642], ["Ga", 1.0, 0.3333, 0.1642], ["N", 0.0, 0.5, 0.1776], ["N", 0.1667, 0.8333, 0.1776], ["N", 0.0, 0.0, 0.1776], ["N", 0.1667, 0.3333, 0.1776], ["N", 0.3333, 0.6667, 0.1776], ["N", 0.3333, 0.1667, 0.1776], ["N", 0.5, 0.5, 0.1776], ["N", 0.6667, 0.8333, 0.1776], ["N", 0.5, 0.0, 0.1776], ["N", 0.6667, 0.3333, 0.1776], ["N", 0.8333, 0.6667, 0.1776], ["N", 0.8333, 0.1667, 0.1776], ["Ga", 0.0, 0.5, 0.2189], ["Ga", 0.1667, 0.8333, 0.2189], ["Ga", 0.0, 0.0, 0.2189], ["Ga", 0.1667, 0.3333, 0.2189], ["Ga", 0.3333, 0.6667, 0.2189], ["Ga", 0.3333, 0.1667, 0.2189], ["Ga", 0.5, 0.5, 0.2189], ["Ga", 0.6667, 0.8333, 0.2189], ["Ga", 0.5, 0.0, 0.2189], ["Ga", 0.6667, 0.3333, 0.2189], ["Ga", 0.8333, 0.6667, 0.2189], ["Ga", 0.8333, 0.1667, 0.2189], ["N", 0.1667, 0.6667, 0.2324], ["N", 0.3333, 1.0, 0.2324], ["N", 0.1667, 0.1667, 0.2324], ["N", 0.3333, 0.5, 0.2324], ["N", 0.5, 0.8333, 0.2324], ["N", 0.5, 0.3333, 0.2324], ["N", 0.6667, 0.6667, 0.2324], ["N", 0.8333, 1.0, 0.2324], ["N", 0.6667, 0.1667, 0.2324], ["N", 0.8333, 0.5, 0.2324], ["N", 0.0, 0.8333, 0.2324], ["N", 1.0, 0.3333, 0.2324], ["H", 0.3333, 1.0, 0.2538], ["H", 0.1667, 0.1667, 0.2538], ["H", 0.3333, 0.5, 0.2538], ["H", 0.5, 0.8333, 0.2538], ["H", 0.6667, 0.6667, 0.2538], ["H", 0.6667, 0.1667, 0.2538], ["H", 0.8333, 0.5, 0.2538], ["H", 0.0, 0.8333, 0.2538], ["H", 1.0, 0.3333, 0.2538], ["In", 0.1589, 0.6578, 0.9394], ["In", 0.5413, 0.0231, 0.8766], ["O", 0.4806, 0.7822, 0.7963], ["O", 0.4942, 0.6339, 0.6828], ["O", 0.4208, 0.9236, 0.9132], ["O", 0.6417, 0.6377, 0.7302], ["O", 0.0781, 0.1492, 0.8567], ["O", 0.9996, 0.7432, 0.7314], ["O", 0.4923, 0.0128, 0.9628], ["O", 0.9306, 0.9553, 0.8076], ["In", 0.2514, 0.1699, 0.8823], ["In", 0.0053, 0.1641, 0.9453], ["O", 0.3969, 0.4764, 0.7928], ["In", 0.6336, 0.9816, 0.9401], ["O", 0.9446, 0.2551, 0.7485], ["O", 0.6832, 0.503, 0.676], ["In", 0.0735, 0.3846, 0.8221], ["O", 0.3252, 0.6538, 0.9596], ["O", 0.835, 0.661, 0.63], ["O", 0.3465, 0.3269, 0.9165], ["O", 0.8477, 0.3794, 0.6774], ["In", 0.9388, 0.0959, 0.7738], ["O", 0.0057, 0.9916, 0.9612], ["O", 0.8204, 0.8049, 0.9113], ["O", 0.1601, 0.5535, 0.7915], ["O", 0.3542, 0.1624, 0.6311], ["O", 0.7161, 0.5905, 0.8657], ["In", 0.8465, 0.7951, 0.7229], ["O", 0.6346, 0.091, 0.7374], ["O", 0.6489, 0.8262, 0.962], ["O", 0.8346, 0.6657, 0.9612], ["In", 0.3259, 0.4871, 0.6534], ["O", 0.9862, 0.4952, 0.6295], ["O", 0.8356, 0.8218, 0.6806], ["O", 0.9929, 0.1899, 0.9038], ["O", 0.1634, 0.4877, 0.6779], ["O", 0.5741, 0.7112, 0.8457], ["In", 0.7121, 0.195, 0.8213], ["O", 0.1772, 0.974, 0.6855], ["O", 0.3691, 0.1707, 0.9621], ["Ti", 0.4885, 0.5021, 0.7152], ["In", 0.1649, 0.6598, 0.6544], ["O", 0.1699, 0.3426, 0.9611], ["O", 0.8431, 0.9599, 0.7407], ["O", 0.7129, 0.0331, 0.9001], ["O", 0.8283, 0.1686, 0.629], ["In", 0.3356, 0.5018, 0.9314], ["O", 0.0797, 0.5333, 0.732], ["O", 0.323, 0.6547, 0.6309], ["In", 0.3021, 0.725, 0.8241], ["O", 0.2624, 0.1225, 0.7988], ["O", 0.61, 0.2199, 0.8573], ["O", 0.5015, 0.9947, 0.6309], ["In", 0.4233, 0.5048, 0.8369], ["O", 0.8284, 0.3769, 0.9093], ["O", 0.9753, 0.4986, 0.9619], ["Ti", 0.8285, 0.4874, 0.9367], ["O", 0.7036, 0.0378, 0.8472], ["In", 0.9418, 0.4313, 0.7654], ["In", 0.0035, 0.3839, 0.8931], ["In", 0.5289, 0.9631, 0.771], ["O", 0.6538, 0.8157, 0.6285], ["O", 0.1994, 0.0074, 0.9132], ["In", 0.3496, 0.0008, 0.6571], ["O", 0.2154, 0.0235, 0.8465], ["O", 0.1058, 0.2356, 0.801], ["O", 0.2517, 0.8557, 0.7993], ["In", 0.4642, 0.7859, 0.7023], ["Ti", 0.337, 0.0135, 0.8178], ["O", 0.477, 0.1764, 0.6856], ["In", 0.0082, 0.8584, 0.6556], ["Ti", 0.823, 0.4901, 0.6519], ["O", 0.5173, 0.1053, 0.7995], ["O", 0.158, 0.3343, 0.6299], ["O", 0.492, 0.4912, 0.9609], ["O", 0.9883, 0.9935, 0.6303], ["O", 0.669, 0.3595, 0.9619], ["In", 0.8048, 0.0982, 0.7166], ["In", 0.6752, 0.992, 0.647], ["O", 0.9295, 0.2779, 0.8557], ["In", 0.278, 0.1636, 0.7081], ["In", 0.2163, 0.8544, 0.7226], ["In", 0.3098, 0.2862, 0.7716], ["O", 0.4631, 0.3412, 0.7362], ["O", 0.501, 0.4975, 0.6309], ["In", 0.988, 0.3155, 0.6543], ["O", 0.5362, 0.6508, 0.9057], ["O", 0.1749, 0.8375, 0.6315], ["In", 0.7035, 0.8808, 0.8205], ["O", 0.3851, 0.7961, 0.7419], ["O", 0.4817, 0.1886, 0.9133], ["Ti", 0.3554, 0.0182, 0.9342], ["O", 0.9883, 0.6592, 0.6728], ["O", 0.1915, 0.8523, 0.9586], ["O", 0.6818, 0.357, 0.6288], ["O", 0.7711, 0.4077, 0.7395], ["In", 0.6671, 0.67, 0.9405], ["O", 0.1855, 0.5312, 0.9098], ["O", 0.6553, 0.4743, 0.9189], ["O", 0.9884, 0.6551, 0.9189], ["In", 0.572, 0.2306, 0.727], ["In", 0.506, 0.3283, 0.6549], ["Ti", 0.8654, 0.0815, 0.8729], ["In", 0.674, 0.6764, 0.6553], ["In", 0.1192, 0.3687, 0.718], ["O", 0.308, 0.8173, 0.6848], ["In", 0.0062, 0.8453, 0.9314], ["O", 0.7362, 0.0393, 0.7914], ["O", 0.4177, 0.3415, 0.859], ["O", 0.3913, 0.9132, 0.8463], ["Ti", 0.1028, 0.076, 0.8239], ["Ti", 0.6926, 0.7244, 0.8797], ["O", 0.9758, 0.2047, 0.6909], ["In", 0.614, 0.3835, 0.8776], ["O", 0.1672, 0.2141, 0.7381], ["O", 0.8254, 0.908, 0.8624], ["O", 0.3654, 0.3581, 0.6842], ["O", 0.8836, 0.3692, 0.8058], ["In", 0.3451, 0.6148, 0.7687], ["O", 0.8198, 0.1404, 0.9616], ["O", 0.3442, 0.0558, 0.737], ["O", 0.6472, 0.9574, 0.6888], ["In", 0.9168, 0.541, 0.7102], ["O", 0.2497, 0.5356, 0.8448], ["O", 0.3418, 0.5116, 0.7318], ["Ti", 0.4907, 0.3227, 0.9386]]}, "structure_after_r2scan": {"lattice_angstrom": [[9.567, 5.524, 0.0], [-9.567, 5.524, 0.0], [0.0, 0.0, 47.466]], "sites_fractional": [["Ga", 0.0001, 0.5004, 0.5899], ["Ga", 0.1679, 0.8355, 0.5915], ["Ga", 0.0005, 0.0009, 0.5926], ["Ga", 0.1665, 0.3321, 0.5914], ["Ga", 0.3345, 0.6675, 0.5919], ["Ga", 0.3339, 0.1667, 0.5924], ["Ga", 0.5012, 0.5004, 0.5908], ["Ga", 0.6674, 0.8316, 0.5897], ["Ga", 0.4989, 0.0002, 0.5915], ["Ga", 0.6681, 0.3345, 0.5898], ["Ga", 0.8357, 0.6679, 0.5906], ["Ga", 0.8346, 0.1677, 0.5898], ["N", 0.168, 0.6685, 0.578], ["N", 0.3339, 0.0009, 0.578], ["N", 0.1687, 0.1673, 0.5781], ["N", 0.3346, 0.5007, 0.578], ["N", 0.4999, 0.8339, 0.5777], ["N", 0.5, 0.3336, 0.5778], ["N", 0.6677, 0.6653, 0.5773], ["N", 0.8336, 0.0003, 0.5773], ["N", 0.6658, 0.1665, 0.5776], ["N", 0.8345, 0.5012, 0.5768], ["N", 0.0019, 0.8341, 0.5777], ["N", 0.0011, 0.3342, 0.5773], ["Ga", 0.1672, 0.6675, 0.5367], ["Ga", 0.3334, 0.0003, 0.5368], ["Ga", 0.167, 0.1666, 0.5371], ["Ga", 0.3333, 0.5001, 0.5368], ["Ga", 0.4997, 0.8335, 0.5367], ["Ga", 0.4994, 0.3331, 0.5366], ["Ga", 0.6669, 0.6663, 0.5363], ["Ga", 0.834, 0.0001, 0.5365], ["Ga", 0.6662, 0.1663, 0.5364], ["Ga", 0.8336, 0.5005, 0.5361], ["Ga", 0.0006, 0.8339, 0.5368], ["Ga", 0.0005, 0.3335, 0.5363], ["N", 0.0, 0.5, 0.5229], ["N", 0.1667, 0.8333, 0.5229], ["N", 0.0, 0.0, 0.5229], ["N", 0.1667, 0.3333, 0.5229], ["N", 0.3333, 0.6667, 0.5229], ["N", 0.3333, 0.1667, 0.5229], ["N", 0.5, 0.5, 0.5229], ["N", 0.6667, 0.8333, 0.5229], ["N", 0.5, 0.0, 0.5229], ["N", 0.6667, 0.3333, 0.5229], ["N", 0.8333, 0.6667, 0.5229], ["N", 0.8333, 0.1667, 0.5229], ["Ga", 0.0, 0.5, 0.4817], ["Ga", 0.1667, 0.8333, 0.4817], ["Ga", 0.0, 0.0, 0.4817], ["Ga", 0.1667, 0.3333, 0.4817], ["Ga", 0.3333, 0.6667, 0.4817], ["Ga", 0.3333, 0.1667, 0.4817], ["Ga", 0.5, 0.5, 0.4817], ["Ga", 0.6667, 0.8333, 0.4817], ["Ga", 0.5, 0.0, 0.4817], ["Ga", 0.6667, 0.3333, 0.4817], ["Ga", 0.8333, 0.6667, 0.4817], ["Ga", 0.8333, 0.1667, 0.4817], ["N", 0.1667, 0.6667, 0.4682], ["N", 0.3333, 1.0, 0.4682], ["N", 0.1667, 0.1667, 0.4682], ["N", 0.3333, 0.5, 0.4682], ["N", 0.5, 0.8333, 0.4682], ["N", 0.5, 0.3333, 0.4682], ["N", 0.6667, 0.6667, 0.4682], ["N", 0.8333, 1.0, 0.4682], ["N", 0.6667, 0.1667, 0.4682], ["N", 0.8333, 0.5, 0.4682], ["N", 0.0, 0.8333, 0.4682], ["N", 1.0, 0.3333, 0.4682], ["Ga", 0.1667, 0.6667, 0.427], ["Ga", 0.3333, 1.0, 0.427], ["Ga", 0.1667, 0.1667, 0.427], ["Ga", 0.3333, 0.5, 0.427], ["Ga", 0.5, 0.8333, 0.427], ["Ga", 0.5, 0.3333, 0.427], ["Ga", 0.6667, 0.6667, 0.427], ["Ga", 0.8333, 1.0, 0.427], ["Ga", 0.6667, 0.1667, 0.427], ["Ga", 0.8333, 0.5, 0.427], ["Ga", 0.0, 0.8333, 0.427], ["Ga", 1.0, 0.3333, 0.427], ["N", 0.0, 0.5, 0.4135], ["N", 0.1667, 0.8333, 0.4135], ["N", 0.0, 0.0, 0.4135], ["N", 0.1667, 0.3333, 0.4135], ["N", 0.3333, 0.6667, 0.4135], ["N", 0.3333, 0.1667, 0.4135], ["N", 0.5, 0.5, 0.4135], ["N", 0.6667, 0.8333, 0.4135], ["N", 0.5, 0.0, 0.4135], ["N", 0.6667, 0.3333, 0.4135], ["N", 0.8333, 0.6667, 0.4135], ["N", 0.8333, 0.1667, 0.4135], ["Ga", 0.0, 0.5, 0.3722], ["Ga", 0.1667, 0.8333, 0.3722], ["Ga", 0.0, 0.0, 0.3722], ["Ga", 0.1667, 0.3333, 0.3722], ["Ga", 0.3333, 0.6667, 0.3722], ["Ga", 0.3333, 0.1667, 0.3722], ["Ga", 0.5, 0.5, 0.3722], ["Ga", 0.6667, 0.8333, 0.3722], ["Ga", 0.5, 0.0, 0.3722], ["Ga", 0.6667, 0.3333, 0.3722], ["Ga", 0.8333, 0.6667, 0.3722], ["Ga", 0.8333, 0.1667, 0.3722], ["N", 0.1667, 0.6667, 0.3588], ["N", 0.3333, 1.0, 0.3588], ["N", 0.1667, 0.1667, 0.3588], ["N", 0.3333, 0.5, 0.3588], ["N", 0.5, 0.8333, 0.3588], ["N", 0.5, 0.3333, 0.3588], ["N", 0.6667, 0.6667, 0.3588], ["N", 0.8333, 1.0, 0.3588], ["N", 0.6667, 0.1667, 0.3588], ["N", 0.8333, 0.5, 0.3588], ["N", 0.0, 0.8333, 0.3588], ["N", 1.0, 0.3333, 0.3588], ["H", 0.3333, 1.0, 0.3373], ["H", 0.1667, 0.1667, 0.3373], ["H", 0.3333, 0.5, 0.3373], ["H", 0.5, 0.8333, 0.3373], ["H", 0.6667, 0.6667, 0.3373], ["H", 0.6667, 0.1667, 0.3373], ["H", 0.8333, 0.5, 0.3373], ["H", 0.0, 0.8333, 0.3373], ["H", 1.0, 0.3333, 0.3373], ["Ga", 0.9967, 0.4976, 0.0003], ["Ga", 0.1701, 0.8357, 0.999], ["Ga", 0.9999, 0.9961, 0.0002], ["Ga", 0.1693, 0.3367, 0.9998], ["Ga", 0.3353, 0.6668, 0.9988], ["Ga", 0.3352, 0.1669, 0.0006], ["Ga", 0.499, 0.4983, 0.0005], ["Ga", 0.666, 0.834, 0.0005], ["Ga", 0.4974, 0.0021, 0.0011], ["Ga", 0.667, 0.3346, 0.0002], ["Ga", 0.8345, 0.6648, 1.0], ["Ga", 0.8297, 0.1641, 0.0005], ["N", 0.1674, 0.6671, 0.0123], ["N", 0.3309, 0.9997, 0.0142], ["N", 0.1672, 0.1668, 0.0128], ["N", 0.3347, 0.5015, 0.0136], ["N", 0.4989, 0.8342, 0.0135], ["N", 0.5001, 0.3337, 0.014], ["N", 0.667, 0.6663, 0.013], ["N", 0.8343, 0.9986, 0.0138], ["N", 0.6661, 0.168, 0.0138], ["N", 0.8327, 0.4997, 0.0143], ["N", 0.0022, 0.8314, 0.0131], ["N", 0.9991, 0.3317, 0.0132], ["Ga", 0.167, 0.6671, 0.054], ["Ga", 0.3327, 0.9997, 0.055], ["Ga", 0.1669, 0.1669, 0.0543], ["Ga", 0.3335, 0.5004, 0.0546], ["Ga", 0.4995, 0.8331, 0.0545], ["Ga", 0.5002, 0.3335, 0.0548], ["Ga", 0.6669, 0.6666, 0.0544], ["Ga", 0.8336, 0.9998, 0.0547], ["Ga", 0.6667, 0.1672, 0.0548], ["Ga", 0.8332, 0.5, 0.0549], ["Ga", 0.0006, 0.833, 0.0544], ["Ga", 0.9999, 0.3332, 0.0544], ["N", 0.0, 0.5, 0.0682], ["N", 0.1667, 0.8333, 0.0682], ["N", 0.0, 0.0, 0.0682], ["N", 0.1667, 0.3333, 0.0682], ["N", 0.3333, 0.6667, 0.0682], ["N", 0.3333, 0.1667, 0.0682], ["N", 0.5, 0.5, 0.0682], ["N", 0.6667, 0.8333, 0.0682], ["N", 0.5, 0.0, 0.0682], ["N", 0.6667, 0.3333, 0.0682], ["N", 0.8333, 0.6667, 0.0682], ["N", 0.8333, 0.1667, 0.0682], ["Ga", 0.0, 0.5, 0.1094], ["Ga", 0.1667, 0.8333, 0.1094], ["Ga", 0.0, 0.0, 0.1094], ["Ga", 0.1667, 0.3333, 0.1094], ["Ga", 0.3333, 0.6667, 0.1094], ["Ga", 0.3333, 0.1667, 0.1094], ["Ga", 0.5, 0.5, 0.1094], ["Ga", 0.6667, 0.8333, 0.1094], ["Ga", 0.5, 0.0, 0.1094], ["Ga", 0.6667, 0.3333, 0.1094], ["Ga", 0.8333, 0.6667, 0.1094], ["Ga", 0.8333, 0.1667, 0.1094], ["N", 0.1667, 0.6667, 0.1229], ["N", 0.3333, 1.0, 0.1229], ["N", 0.1667, 0.1667, 0.1229], ["N", 0.3333, 0.5, 0.1229], ["N", 0.5, 0.8333, 0.1229], ["N", 0.5, 0.3333, 0.1229], ["N", 0.6667, 0.6667, 0.1229], ["N", 0.8333, 1.0, 0.1229], ["N", 0.6667, 0.1667, 0.1229], ["N", 0.8333, 0.5, 0.1229], ["N", 0.0, 0.8333, 0.1229], ["N", 1.0, 0.3333, 0.1229], ["Ga", 0.1667, 0.6667, 0.1642], ["Ga", 0.3333, 1.0, 0.1642], ["Ga", 0.1667, 0.1667, 0.1642], ["Ga", 0.3333, 0.5, 0.1642], ["Ga", 0.5, 0.8333, 0.1642], ["Ga", 0.5, 0.3333, 0.1642], ["Ga", 0.6667, 0.6667, 0.1642], ["Ga", 0.8333, 1.0, 0.1642], ["Ga", 0.6667, 0.1667, 0.1642], ["Ga", 0.8333, 0.5, 0.1642], ["Ga", 0.0, 0.8333, 0.1642], ["Ga", 1.0, 0.3333, 0.1642], ["N", 0.0, 0.5, 0.1776], ["N", 0.1667, 0.8333, 0.1776], ["N", 0.0, 0.0, 0.1776], ["N", 0.1667, 0.3333, 0.1776], ["N", 0.3333, 0.6667, 0.1776], ["N", 0.3333, 0.1667, 0.1776], ["N", 0.5, 0.5, 0.1776], ["N", 0.6667, 0.8333, 0.1776], ["N", 0.5, 0.0, 0.1776], ["N", 0.6667, 0.3333, 0.1776], ["N", 0.8333, 0.6667, 0.1776], ["N", 0.8333, 0.1667, 0.1776], ["Ga", 0.0, 0.5, 0.2189], ["Ga", 0.1667, 0.8333, 0.2189], ["Ga", 0.0, 0.0, 0.2189], ["Ga", 0.1667, 0.3333, 0.2189], ["Ga", 0.3333, 0.6667, 0.2189], ["Ga", 0.3333, 0.1667, 0.2189], ["Ga", 0.5, 0.5, 0.2189], ["Ga", 0.6667, 0.8333, 0.2189], ["Ga", 0.5, 0.0, 0.2189], ["Ga", 0.6667, 0.3333, 0.2189], ["Ga", 0.8333, 0.6667, 0.2189], ["Ga", 0.8333, 0.1667, 0.2189], ["N", 0.1667, 0.6667, 0.2324], ["N", 0.3333, 1.0, 0.2324], ["N", 0.1667, 0.1667, 0.2324], ["N", 0.3333, 0.5, 0.2324], ["N", 0.5, 0.8333, 0.2324], ["N", 0.5, 0.3333, 0.2324], ["N", 0.6667, 0.6667, 0.2324], ["N", 0.8333, 1.0, 0.2324], ["N", 0.6667, 0.1667, 0.2324], ["N", 0.8333, 0.5, 0.2324], ["N", 0.0, 0.8333, 0.2324], ["N", 1.0, 0.3333, 0.2324], ["H", 0.3333, 1.0, 0.2538], ["H", 0.1667, 0.1667, 0.2538], ["H", 0.3333, 0.5, 0.2538], ["H", 0.5, 0.8333, 0.2538], ["H", 0.6667, 0.6667, 0.2538], ["H", 0.6667, 0.1667, 0.2538], ["H", 0.8333, 0.5, 0.2538], ["H", 0.0, 0.8333, 0.2538], ["H", 1.0, 0.3333, 0.2538], ["In", 0.1646, 0.6619, 0.9391], ["In", 0.5362, 0.0359, 0.878], ["O", 0.4679, 0.7877, 0.7969], ["O", 0.4949, 0.6408, 0.6829], ["O", 0.4113, 0.9196, 0.9131], ["O", 0.6392, 0.6467, 0.7305], ["O", 0.0683, 0.1534, 0.8564], ["O", 0.9965, 0.7514, 0.7306], ["O", 0.4887, 0.0086, 0.9627], ["O", 0.9203, 0.9613, 0.8077], ["In", 0.2387, 0.1738, 0.883], ["In", 0.0004, 0.1635, 0.9454], ["O", 0.3852, 0.482, 0.7927], ["In", 0.6329, 0.981, 0.9406], ["O", 0.9394, 0.2619, 0.7486], ["O", 0.6883, 0.509, 0.6759], ["In", 0.0635, 0.3895, 0.8217], ["O", 0.3263, 0.6526, 0.96], ["O", 0.8362, 0.6642, 0.6298], ["O", 0.3545, 0.3292, 0.9158], ["O", 0.8495, 0.3856, 0.6772], ["In", 0.9245, 0.1003, 0.7744], ["O", 0.0021, 0.9911, 0.9611], ["O", 0.8201, 0.8036, 0.9105], ["O", 0.1466, 0.5565, 0.7909], ["O", 0.3583, 0.1684, 0.631], ["O", 0.7054, 0.5946, 0.8641], ["In", 0.8439, 0.8049, 0.7229], ["O", 0.6284, 0.0973, 0.7375], ["O", 0.6514, 0.826, 0.9617], ["O", 0.8372, 0.6666, 0.9609], ["In", 0.328, 0.4928, 0.6534], ["O", 0.9879, 0.4988, 0.6292], ["O", 0.8369, 0.8277, 0.6805], ["O", 0.9945, 0.1918, 0.9037], ["O", 0.1644, 0.4922, 0.6776], ["O", 0.5638, 0.7181, 0.8463], ["In", 0.7, 0.2016, 0.8215], ["O", 0.1782, 0.9811, 0.6852], ["O", 0.3704, 0.171, 0.9621], ["Ti", 0.4845, 0.5108, 0.7159], ["In", 0.167, 0.6648, 0.6542], ["O", 0.1698, 0.3399, 0.9609], ["O", 0.8361, 0.9673, 0.7406], ["O", 0.7093, 0.0407, 0.9006], ["O", 0.8299, 0.1715, 0.6289], ["In", 0.3363, 0.4983, 0.9325], ["O", 0.0743, 0.5392, 0.7313], ["O", 0.3239, 0.6582, 0.6307], ["In", 0.2959, 0.735, 0.8255], ["O", 0.2537, 0.1278, 0.7989], ["O", 0.5996, 0.2292, 0.8573], ["O", 0.5033, 0.9985, 0.6309], ["In", 0.4143, 0.5133, 0.8366], ["O", 0.8357, 0.3749, 0.9105], ["O", 0.9803, 0.5026, 0.9619], ["Ti", 0.8345, 0.4887, 0.9364], ["O", 0.6972, 0.0481, 0.8477], ["In", 0.9379, 0.4392, 0.7653], ["In", 0.0112, 0.3897, 0.8931], ["In", 0.5195, 0.9699, 0.7711], ["O", 0.6575, 0.8201, 0.6286], ["O", 0.1969, 0.0108, 0.9133], ["In", 0.3513, 0.0065, 0.6568], ["O", 0.2074, 0.0315, 0.8468], ["O", 0.0965, 0.2402, 0.8007], ["O", 0.2398, 0.8604, 0.8008], ["In", 0.4632, 0.7919, 0.7027], ["Ti", 0.3286, 0.0202, 0.8186], ["O", 0.4769, 0.183, 0.6859], ["In", 0.0092, 0.8616, 0.6554], ["Ti", 0.8253, 0.4936, 0.6511], ["O", 0.507, 0.1127, 0.7992], ["O", 0.1604, 0.3392, 0.6299], ["O", 0.4943, 0.4895, 0.9608], ["O", 0.9952, 0.9992, 0.63], ["O", 0.6695, 0.3589, 0.9618], ["In", 0.7999, 0.1076, 0.7166], ["In", 0.6765, 0.9951, 0.6471], ["O", 0.9256, 0.2852, 0.8561], ["In", 0.2762, 0.1713, 0.7076], ["In", 0.2131, 0.8619, 0.7217], ["In", 0.302, 0.2914, 0.7715], ["O", 0.4602, 0.3505, 0.737], ["O", 0.5032, 0.5022, 0.6308], ["In", 0.9894, 0.3198, 0.654], ["O", 0.5348, 0.65, 0.9057], ["O", 0.1775, 0.842, 0.6314], ["In", 0.693, 0.8881, 0.8214], ["O", 0.3807, 0.8035, 0.7419], ["O", 0.4851, 0.1859, 0.9138], ["Ti", 0.3507, 0.0162, 0.9346], ["O", 0.9905, 0.6646, 0.6724], ["O", 0.1894, 0.8529, 0.9586], ["O", 0.6827, 0.3605, 0.6286], ["O", 0.7672, 0.4148, 0.7393], ["In", 0.6686, 0.6692, 0.9402], ["O", 0.1929, 0.5341, 0.9098], ["O", 0.6595, 0.4743, 0.9183], ["O", 0.992, 0.6558, 0.9183], ["In", 0.5674, 0.2386, 0.7275], ["In", 0.5088, 0.3349, 0.655], ["Ti", 0.8588, 0.0885, 0.8731], ["In", 0.6754, 0.6802, 0.6554], ["In", 0.1151, 0.3757, 0.7179], ["O", 0.3086, 0.8235, 0.6847], ["In", 0.0047, 0.8445, 0.9316], ["O", 0.7234, 0.0435, 0.7918], ["O", 0.402, 0.346, 0.8581], ["O", 0.3881, 0.9257, 0.847], ["Ti", 0.0938, 0.0817, 0.8236], ["Ti", 0.6868, 0.7289, 0.8797], ["O", 0.972, 0.2105, 0.691], ["In", 0.5953, 0.3899, 0.8772], ["O", 0.1658, 0.2242, 0.737], ["O", 0.8153, 0.9139, 0.8626], ["O", 0.3692, 0.3675, 0.6845], ["O", 0.873, 0.3699, 0.8053], ["In", 0.3332, 0.6216, 0.7689], ["O", 0.8167, 0.1412, 0.9618], ["O", 0.3389, 0.0626, 0.737], ["O", 0.6456, 0.9628, 0.689], ["In", 0.9109, 0.5482, 0.7097], ["O", 0.2394, 0.5422, 0.8446], ["O", 0.3383, 0.5223, 0.732], ["Ti", 0.4987, 0.3213, 0.9391]]}, "definitions": "The barrier for holes is the channel's valence edge less the insulator's, and that for electrons is the insulator's conduction edge less the channel's. By our own rule, the glass's valence edge passes over one filled level for every 20 anions, which in oxides usually puts it 0.2 to 0.7 eV under the highest, and with nitrogen can put it further. Its conduction edge passes over up to as many empty levels that are spread over fewer than ten atoms.", "run_times": ["r²SCAN and HSE06 on the channel's crystal (4 atoms): 11 s on 16 vCPUs (Intel Xeon).", "melt, quench and vibrations of the glass with PET-MAD, 6 runs (117 atoms): 2,919 to 3,316 s each on 4 vCPUs (AMD EPYC).", "r²SCAN relaxation of the glass in the DFT code, 6 runs (117 atoms): 172 to 987 s each on 16 vCPUs (AMD EPYC, Intel Xeon).", "levels of the glass in the DFT code, once with HSE06 and twice with dielectric-dependent PBE0, 6 runs (117 atoms): 412 to 1,124 s each on 16 vCPUs (AMD EPYC, Intel Xeon).", "melt and quench of the insulator on the channel with PET-MAD, 10 runs (294 atoms): 787 to 2,354 s each on 16 vCPUs (AMD EPYC, Intel Xeon).", "r²SCAN relaxation of the stack in the DFT code, 10 runs (384 atoms): 371 to 877 s each on 16 vCPUs (AMD EPYC, Intel Xeon)."]}